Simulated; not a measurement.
{"molecule": "TaCl5(PMe3)", "what": "The cross section and rate for the ionisation of pentachloro(trimethylphosphine)tantalum by electrons, with its polarisability, in the gas", "formula": "C3H9Cl5PTa", "ligands": {"PMe3": "trimethylphosphine"}, "about": "Each species is calculated as one molecule in vacuum, in its lowest form found. Molecules are chosen to fill series, and some have never been made.", "series": ["The ions of MCl5(PMe3), in the gas", "The ions of TaCl5L (L neutral), in the gas"], "method": {"structure": "The lowest form found of the neutral, a singlet, from starts that the learned potential OrbMol-v2 proposed. It was relaxed in ωB97X-D3(BJ), in PySCF.", "cross_section": "The binary-encounter-Bethe (BEB) model of Kim and Rudd (Phys. Rev. A 50, 3954), a formula with no fitted constant, on the binding and kinetic energies of Hartree–Fock orbitals from PySCF 2.15.1. Those are in def2-TZVP. The level with the largest share (95%) of the orbital that ωB97X-D3(BJ)'s ion lacks is moved to ωB97M-V's vertical ionisation energy, as is any that lies above that, and the others keep Hartree–Fock's energies, which are often too deep. The rates depend strongly on those levels, so they're rougher than the peak. It's the total over all the ions that a collision gives, but leaves out excitation followed by autoionisation. Orbitals of like energies are listed together. Atoms beyond Ne have that basis uncontracted, and SBKJC core potentials, after Huo and Kim (Chem. Phys. Lett. 319, 576). Ionisation from those cores is left out.", "on_G₀W₀'s_levels": "The same sum, on ωB97X-D3(BJ)'s orbitals in that basis, with their binding energies from PySCF's G₀W₀ (density-fitted, by analytic continuation), and with no level moved. Each estimates a band of the photoelectron spectrum, without spin–orbit coupling, though beyond about 20 eV a real band often breaks up into satellites. Levels that DFT puts deeper than 40 eV only keep DFT's energies, and are marked so. A level's make-up is Löwdin's, in the free atoms' orbitals.", "dipole_and_polarisability": "ωB97M-V without its VV10 term, in PySCF, with all electrons in x2c-TZVPPall and diffuse functions. The polarisability is the electronic part alone, from the dipole in small static fields."}, "checks_against_measurements": ["On 1 measured peak cross section of a transition metal's compound, BEB on Hartree–Fock's levels is off by 0.30 Å² (2.0%), but that is too few to judge. BEB on G₀W₀'s levels is off by 9.7%.", "The rates, and the cross sections away from the peak, aren't checked.", "On 23 measured first photoelectron bands of transition metals' compounds (mostly closed shells), G₀W₀ is off by a mean of 0.25 eV (2.6%) and at most 0.7 eV, which passes the limit of 5% that was set beforehand. Their deeper levels aren't checked.", "On 16 measured polarisabilities (of hydrides, halides, three metallocenes and OsO4), ωB97M-V is off by a mean of 0.31 Å³ (3.6%), which passes the limit of 6% that was set beforehand, as do its trends. It had no case like this one, so this counts as unchecked."], "vertical_ionisation_energy_eV": {"ωB97M-V": 9.69, "PBE0-D3(BJ)": 9.4, "r²SCAN-D4": 9.2, "B2GP-PLYP-D3(BJ)": 9.58}, "Hartree–Fock_orbitals_[binding_eV,kinetic_eV,electrons]": [[10.8, 25.2, 2, "moved to the ionisation energy"], [11.5, 26.0, 2], [12.2, 24.8, 10], [13.6, 25.7, 6], [14.0, 23.7, 6], [14.2, 25.4, 2], [14.6, 20.7, 2], [15.0, 27.0, 2], [15.3, 26.7, 2], [15.6, 27.5, 2], [15.9, 22.6, 2], [16.2, 25.7, 4], [17.0, 23.9, 4], [17.6, 21.9, 2], [20.9, 22.2, 2], [26.6, 33.6, 4], [29.2, 16.2, 8], [29.2, 22.8, 2], [30.1, 14.3, 2], [53.1, 46.8, 6], [92.3, 36.3, 2], [306.3, 435.9, 6]], "BEB_cross_section_Å²": {"10 eV": 0.0489, "12 eV": 0.434, "15 eV": 3.1, "20 eV": 10.3, "30 eV": 20.4, "50 eV": 28.6, "70 eV": 30.2, "100 eV": 29.2, "200 eV": 22.8, "500 eV": 13.2, "1000 eV": 7.94}, "its_peak": {"eV": 72, "Å²": 30.2}, "BEB_rate_coefficient_for_Maxwellian_electrons_m³_per_s": {"kT = 2 eV": {"value": 4.7e-16, "with_the_methods'_highest_and_lowest_ionisation_energies": [4.7e-16, 5.4e-16]}, "kT = 3 eV": {"value": 4.7e-15, "with_the_methods'_highest_and_lowest_ionisation_energies": [4.7e-15, 5e-15]}, "kT = 5 eV": {"value": 3.5e-14, "with_the_methods'_highest_and_lowest_ionisation_energies": [3.5e-14, 3.6e-14]}, "kT = 10 eV": {"value": 2e-13, "with_the_methods'_highest_and_lowest_ionisation_energies": [2e-13, 2e-13]}}, "on_G₀W₀'s_levels": {"G₀W₀_levels_[binding_eV,kinetic_eV,electrons,make-up]": [[9.9, 25.6, 2, "44% Cl 3p, 32% P 3p"], [10.5, 26.3, 2, "100% Cl 3p"], [11.2, 25.1, 10, "98% Cl 3p"], [12.4, 25.1, 4, "68% Cl 3p"], [12.4, 26.9, 2, "62% Cl 3p, 23% C 2p"], [12.9, 25.1, 8, "52% Cl 3p, 21% C 2p"], [13.2, 21.3, 2, "73% Cl 3p, 24% Ta 5d"], [13.6, 27.5, 4, "66% Cl 3p, 22% Ta 5d"], [14.3, 22.7, 2, "75% Cl 3p"], [14.5, 28.1, 2, "58% C 2p, 38% H 1s"], [15.1, 25.9, 4, "56% C 2p, 32% H 1s"], [15.7, 24.0, 4, "56% C 2p, 28% H 1s"], [16.2, 22.0, 2, "51% C 2p, 26% H 1s"], [18.8, 23.2, 2, "35% C 2p, 26% P 3s"], [23.3, 34.5, 4, "52% C 2s, 35% H 1s"], [24.2, 16.0, 6, "92% Cl 3s"], [24.6, 17.8, 2, "69% Cl 3s"], [24.9, 20.9, 2, "38% Cl 3s, 24% C 2s"], [25.2, 15.0, 2, "63% Cl 3s"], [47.8, 46.6, 6, "98% Ta 5p", "DFT's"], [82.4, 36.7, 2, "98% Ta 5s", "DFT's"], [280.3, 435.5, 6, "99% C 1s", "DFT's"]], "BEB_cross_section_Å²": {"10 eV": 0.00933, "12 eV": 1.0, "15 eV": 5.36, "20 eV": 14.1, "30 eV": 25.6, "50 eV": 34.1, "70 eV": 35.4, "100 eV": 33.7, "200 eV": 25.9, "500 eV": 14.8, "1000 eV": 8.88}, "its_peak": {"eV": 68, "Å²": 35.4}, "BEB_rate_coefficient_for_Maxwellian_electrons_m³_per_s": {"kT = 2 eV": 7.7e-16, "kT = 3 eV": 7e-15, "kT = 5 eV": 4.9e-14, "kT = 10 eV": 2.5e-13}, "agreement": "Its first level, at 9.94 eV, is 2% above ωB97M-V's vertical ionisation energy without its spin–orbit shift. Its peak is 17% above that on Hartree–Fock's levels, and its rate at kT = 3 eV is 51% above theirs."}, "in_ωB97M-V": {"dipole_moment_D": 5.93, "mean_polarisability_Å³": 26.8}, "atoms_in_ωB97X-D3(BJ)_Å": "Ta 0.000 0.000 0.000; Cl 1.046 -2.004 0.372; Cl 1.841 1.413 0.121; Cl -0.453 0.512 2.227; Cl -2.160 -0.877 -0.224; Cl 0.212 0.027 -2.320; C -0.458 3.741 -0.475; P -1.414 2.204 -0.443; C -2.707 2.501 0.790; C -2.307 2.194 -2.019; H -1.117 4.603 -0.662; H 0.056 3.868 0.488; H 0.304 3.678 -1.264; H -2.244 2.699 1.766; H -3.334 1.603 0.879; H -3.325 3.360 0.491; H -1.588 2.196 -2.849; H -2.913 1.280 -2.086; H -2.959 3.078 -2.091", "run_times": ["ωB97X-D3(BJ) relaxations of a neutral species, with its vibrations, and its single points in four functionals and with spin–orbit coupling, and its ions at that structure, its Hartree–Fock orbitals and its dipole in small fields, in PySCF (19 atoms): 1,630 s on 16 vCPUs (AMD EPYC).", "ωB97X-D3(BJ) single points of a neutral and its cation, with the neutral's Hartree–Fock orbitals and G0W0 levels, in PySCF (19 atoms): 877 s on 16 vCPUs (AMD EPYC)."]}